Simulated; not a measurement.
{"formula": "MgPtZn", "space_group": "P-6m2", "property": "Bader charges", "method": {"name": "r²SCAN, with Bader's analysis of the density", "program": "our DFT code", "known_error": "In our tests on over 100 crystals, our DFT code's and VASP's mean charges of an element differed by 0.01 e in the median, and by about 0.3 e at most, in perchlorates, where our DFT code's match a calculation with all the electrons."}, "notes": ["A Bader charge is not an oxidation state: in a salt it's usually smaller, and in an alloy it also counts how the atoms share the space.", "Our own script averages the atoms' charges, and gives any maximum of the density on a bond between two like atoms of a non-metal or metalloid to those atoms.", "Electrons between the atoms, as in an electride, count as an atom's unless the density has a maximum there.", "The values leave out spin–orbit coupling."], "values": {"mean_charges_e": {"Mg": 1.62, "Pt": -1.65, "Zn": 0.03}, "mean_basin_volumes_Å3": {"Mg": 5.6, "Pt": 26.4, "Zn": 15.3}}, "structure": {"cell": {"a": 4.347, "c": 2.894}, "sites": [["Mg", "1a", 0, 0, 0], ["Pt", "1d", "1/3", "2/3", 0.5], ["Zn", "1f", "2/3", "1/3", 0.5]], "relaxed_in": "r²SCAN", "starting_structure": "a calculated one from the Alexandria database"}, "ground_state": {"method": "r²SCAN", "program": "our DFT code", "energy_above_hull_meV_per_atom": 55, "magnetic_order": "none"}, "notes_on_the_results": {"notes": ["The remaining notes are on the crystal's structure and ground state.", "The crystal lies 55 meV per atom above another structure of this formula, one built by analogy with a form of MgCoZn, in space group Imma."]}, "run_times": {"this_property": ["Our DFT code, r²SCAN single point with Bader charges (3 atoms, 5,175 k-points): 22 s on 4 vCPUs (Intel Xeon)."]}}